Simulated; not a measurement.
{"material": "amorphous SiO₂/largely crystalline HfO₂ with an oxide layer of 50% Ga and 50% Sc, at 3.6×10¹⁴ cations/cm²", "family": "thinner and thicker dipole layers between amorphous silica and largely crystalline hafnia", "design": {"dopant": "Sc", "codopant": "Ga", "share": 50, "cations": 4}, "added_cations_1e14_per_cm2": {"Ga": 1.81, "Sc": 1.81}, "method": "Learned potentials made this structure. NEP89 quenched the two films, and PET-MAD relaxed them, and then, with every mass set to 25 u, melted the middle of the stack at 5000 K, held it at 3200 K for 4.5 ps, cooled it to 1400 K in 9 ps and then to 100 K, and relaxed it. r²SCAN at 500 eV (PAW, Γ point, dipole correction) then relaxed it for up to 12 steps, towards 0.12 eV/Å. Atoms tagged 0 stayed where the potentials put them, and those tagged 2 moved as one body. The undoped stacks' and crystalline oxides' values were calculated beforehand in the DFT code, with the same PAW files. A threshold shift is the vacuum step of a blank, which is the same stack with a layer of HfO₂, less this stack's. The blank's layer has as many cations as this one. What HSE06 adds to the blank is taken from a blank with eight. No cell was tested for whether bonds still join the silica to the hafnia.", "check_against_measurements": "At this dose the method failed its check. With La, Al and Y, mean shifts from the blank were 0.165 V off, where predicting no shift gives 0.166, though the three came out in the measured order. From the stack with no layer, which wasn't the check's zero, they were 0.05 V off. The measured values were interpolated or scaled from other doses, and the other elements and quantities are unchecked at this one. No measured shift was compared for Ga. Measured with Sc alone, in other stacks: −0.05 V for a whole film of its oxide, with fixed charge taken out (Adachi et al., ECS Transactions 11(4), 157, 2007).", "limits": "There is no silicon channel, gate metal or fixed charge, and the layer was put at the interface by hand. The potentials have no explicit long-range electrostatics. PET-MAD's energies favour large dipoles more than r²SCAN's do, so it probably exaggerates differences between layers. The slab's free faces can set its gap. The melt's height is fixed by an assumed volume for each oxide, which the added thickness mostly repeats.", "note": "This is one small glass. Its step scatters from glass to glass by 0.6 to 1.2 V, depending on the layer, so only the mean of many is a prediction. A state's shares are as the DFT code divides it among the atoms, and another division would give other shares.", "zero_of_the_shifts": "The blank only adds HfO₂ to HfO₂, which should shift nothing, yet its vacuum step lies 0.21 ± 0.05 V from that of the stack with no layer, for an unknown cause. So the zero of these shifts is unsure by about that much, and those from the blank were mostly more negative than the measured ones. This layer's mean shift is negative from the blank and positive from the stack with no layer, so the calculation doesn't show which way it moves a threshold.", "threshold_shift_of_all_cells_V": {"mean": -0.055, "standard_error": 0.077, "cells": 127, "mean_from_the_stack_with_no_layer": 0.153}, "r2SCAN": {"vacuum_step_hafnia_less_silica_eV": -1.583, "slab_gap_eV": 4.412, "highest_filled_state_shares": {"Si": 0.01, "O": 0.94, "Hf": 0.03, "Sc": 0.02, "Ga": 0.0}, "lowest_empty_state_shares": {"Si": 0.01, "O": 0.41, "Hf": 0.48, "Sc": 0.02, "Ga": 0.08}, "threshold_shift_V": 0.051, "largest_force_left_eV_per_angstrom": 0.086, "dopants": {"Ga": {"effective_coordination_number": 4.38, "oxygen_bond_angstrom": 1.901, "share_of_its_oxygens_on_Si": 0.0, "share_of_its_oxygens_on_Hf": 1.0}, "Sc": {"effective_coordination_number": 3.69, "oxygen_bond_angstrom": 1.979, "share_of_its_oxygens_on_Si": 0.75, "share_of_its_oxygens_on_Hf": 0.5}}, "Si_O_Si_bridges": 43, "oxygens_on_one_Si": 10, "O_O_bonds": 0}, "structure_from_the_learned_potentials": {"cell_angstrom": [10.5, 10.5, 27.0], "elements": "Si O O Si O O O O O O O O O O Si O O O O Si O Si O Si O O O Si O O Si O Si Si O O O O O Si O O Si Si Si Si Si O O O O O O Si Si O O O Si Si Si Si O O O O O O Si Si O O O O Hf O O Hf Hf O O Hf O O O O O Hf Hf O O Hf Hf O O Hf O O O O O Hf O O O Hf Hf Hf O O Hf O O O Hf O O O O O O O O Hf O Hf Hf Hf Hf O O O O O O O O Hf Hf Hf Hf O O O O O Sc O Ga Ga O O O Sc", "tags": "1001111100110100100000001010110110011001000101000001100100111100111110012212212222211111122211212111212122211212122211221122112121112212122211111111111111", "positions_angstrom": [[4.808, 5.396, 9.628], [6.033, 1.217, 6.169], [3.886, 8.082, 8.485], [1.786, 4.949, 10.428], [9.179, 0.747, 12.943], [8.003, 5.762, 13.92], [9.531, 1.063, 9.883], [5.685, 4.319, 10.439], [4.447, 2.524, 7.895], [1.002, 2.716, 5.132], [8.583, 3.164, 14.208], [7.262, 2.329, 11.004], [8.086, 0.843, 7.855], [1.484, 8.018, 9.64], [3.244, 1.565, 8.425], [6.092, 9.52, 7.701], [9.291, 4.964, 16.387], [9.304, 9.105, 7.904], [6.905, 5.936, 5.897], [1.547, 9.244, 5.736], [5.449, 5.414, 8.148], [9.769, 4.477, 8.365], [0.288, 3.91, 7.264], [2.596, 6.413, 5.859], [4.6, 2.454, 11.771], [10.462, 9.365, 5.457], [8.438, 9.423, 10.272], [6.982, 0.121, 6.871], [2.106, 3.696, 11.418], [3.193, 5.107, 9.576], [2.14, 1.703, 5.747], [5.584, 8.165, 16.125], [4.833, 8.11, 11.241], [4.805, 9.402, 8.672], [7.857, 9.764, 5.803], [8.836, 3.485, 9.225], [1.632, 6.193, 11.471], [8.753, 5.523, 7.674], [1.642, 5.239, 5.261], [9.604, 2.268, 13.253], [5.622, 3.816, 5.996], [9.032, 7.354, 5.84], [8.516, 5.862, 6.11], [8.924, 7.06, 14.288], [4.952, 2.414, 6.345], [8.824, 2.44, 10.463], [9.152, 8.893, 6.268], [4.192, 6.049, 5.839], [2.104, 0.169, 5.195], [2.278, 7.878, 5.154], [9.487, 4.816, 5.249], [2.81, 1.778, 9.932], [0.808, 8.577, 12.277], [5.515, 5.344, 6.512], [2.284, 7.912, 8.236], [5.227, 9.358, 10.24], [2.138, 6.531, 7.414], [2.01, 1.713, 7.383], [8.83, 10.314, 8.983], [1.767, 7.786, 11.229], [7.412, 4.277, 14.221], [6.011, 3.229, 11.565], [3.814, 0.082, 8.263], [1.738, 9.137, 7.339], [0.434, 4.943, 9.508], [3.1, 9.779, 14.649], [6.367, 3.88, 13.035], [2.428, 1.354, 12.548], [3.006, 2.343, 11.432], [0.465, 4.179, 5.674], [3.65, 2.209, 5.397], [5.077, 6.756, 10.414], [7.254, 10.029, 21.802], [2.006, 3.018, 21.819], [7.265, 8.219, 17.628], [2.006, 10.023, 21.807], [4.449, 6.515, 21.868], [2.188, 8.217, 17.747], [5.878, 3.018, 20.328], [9.693, 3.022, 21.865], [7.253, 3.026, 21.795], [0.633, 10.024, 20.335], [9.695, 6.525, 21.859], [9.671, 2.969, 11.76], [6.034, 10.182, 14.449], [9.063, 1.312, 16.242], [3.42, 6.664, 18.212], [4.986, 3.123, 16.533], [7.668, 4.8, 17.724], [2.005, 6.525, 21.818], [4.449, 3.013, 21.863], [0.635, 3.025, 20.344], [2.402, 4.781, 17.734], [8.218, 7.723, 15.652], [10.018, 4.773, 20.05], [4.835, 10.267, 15.962], [2.042, 8.271, 19.855], [0.908, 10.086, 18.231], [0.934, 6.404, 18.175], [3.646, 1.627, 15.727], [7.29, 8.273, 19.85], [2.051, 1.018, 14.432], [10.016, 8.274, 20.044], [8.623, 6.696, 18.075], [2.045, 4.776, 19.862], [8.548, 8.274, 21.432], [3.298, 1.266, 21.44], [7.59, 1.225, 17.696], [8.605, 9.801, 17.663], [7.292, 4.781, 19.846], [2.417, 1.288, 17.853], [4.448, 10.016, 21.866], [6.132, 6.415, 18.025], [9.695, 10.024, 21.858], [8.545, 1.273, 21.429], [7.288, 1.274, 19.844], [0.544, 10.002, 14.631], [0.475, 8.24, 16.466], [10.017, 1.276, 20.045], [4.762, 1.266, 20.044], [3.353, 9.967, 17.524], [6.16, 3.216, 18.172], [4.767, 4.77, 20.053], [3.297, 8.265, 21.441], [8.677, 3.048, 17.906], [1.55, 8.271, 14.516], [8.545, 4.773, 21.432], [10.244, 10.231, 16.548], [5.879, 10.019, 20.333], [0.916, 2.992, 18.232], [6.13, 9.967, 18.105], [8.502, 8.209, 13.209], [2.042, 1.278, 19.856], [4.765, 8.267, 20.05], [6.699, 4.258, 15.726], [7.255, 6.524, 21.811], [6.102, 1.39, 16.377], [0.636, 6.524, 20.341], [5.884, 6.52, 20.338], [3.3, 4.766, 21.446], [10.288, 3.133, 16.431], [1.128, 1.312, 16.351], [3.251, 8.272, 11.626], [1.341, 4.406, 16.164], [5.616, 8.01, 12.602], [0.41, 2.393, 14.224], [6.583, 8.431, 14.167], [3.52, 2.984, 17.969], [4.606, 6.689, 16.786], [10.075, 6.57, 16.907], [2.824, 7.492, 15.876], [0.002, 6.84, 14.447], [4.119, 4.949, 16.376], [9.388, 9.557, 12.003]]}, "structure_after_r2SCAN": {"cell_angstrom": [10.5, 10.5, 27.0], "elements": "Si O O Si O O O O O O O O O O Si O O O O Si O Si O Si O O O Si O O Si O Si Si O O O O O Si O O Si Si Si Si Si O O O O O O Si Si O O O Si Si Si Si O O O O O O Si Si O O O O Hf O O Hf Hf O O Hf O O O O O Hf Hf O O Hf Hf O O Hf O O O O O Hf O O O Hf Hf Hf O O Hf O O O Hf O O O O O O O O Hf O Hf Hf Hf Hf O O O O O O O O Hf Hf Hf Hf O O O O O Sc O Ga Ga O O O Sc", "tags": "1001111100110100100000001010110110011001000101000001100100111100111110012212212222211111122211212111212122211212122211221122112121112212122211111111111111", "positions_angstrom": [[4.729, 5.322, 9.583], [6.033, 1.217, 6.169], [3.886, 8.082, 8.485], [1.765, 4.897, 10.413], [8.966, 0.759, 12.833], [7.822, 5.725, 13.728], [9.524, 1.029, 9.87], [5.58, 4.22, 10.376], [4.447, 2.524, 7.895], [1.002, 2.716, 5.132], [8.49, 3.169, 14.147], [7.175, 2.231, 10.849], [8.086, 0.843, 7.855], [1.42, 7.982, 9.595], [3.244, 1.565, 8.425], [6.092, 9.52, 7.701], [9.095, 4.923, 16.199], [9.304, 9.105, 7.904], [6.905, 5.936, 5.897], [1.547, 9.244, 5.736], [5.449, 5.414, 8.148], [9.769, 4.477, 8.365], [0.288, 3.91, 7.264], [2.596, 6.413, 5.859], [4.532, 2.312, 11.704], [10.462, 9.365, 5.457], [8.367, 9.408, 10.227], [6.982, 0.121, 6.871], [2.09, 3.67, 11.432], [3.126, 4.997, 9.492], [2.14, 1.703, 5.747], [5.406, 8.118, 15.93], [4.747, 8.05, 11.193], [4.805, 9.402, 8.672], [7.857, 9.764, 5.803], [8.811, 3.44, 9.141], [1.676, 6.164, 11.436], [8.753, 5.523, 7.674], [1.642, 5.239, 5.261], [9.448, 2.255, 13.142], [5.622, 3.816, 5.996], [9.032, 7.354, 5.84], [8.516, 5.862, 6.11], [8.756, 7.007, 14.094], [4.952, 2.414, 6.345], [8.749, 2.402, 10.374], [9.152, 8.893, 6.268], [4.192, 6.049, 5.839], [2.104, 0.169, 5.195], [2.278, 7.878, 5.154], [9.487, 4.816, 5.249], [2.713, 1.774, 9.888], [0.716, 8.496, 12.192], [5.515, 5.344, 6.512], [2.284, 7.912, 8.236], [5.232, 9.299, 10.239], [2.138, 6.531, 7.414], [2.01, 1.713, 7.383], [8.812, 10.3, 8.961], [1.727, 7.752, 11.163], [7.272, 4.242, 14.09], [5.926, 3.101, 11.455], [3.814, 0.082, 8.263], [1.738, 9.137, 7.339], [0.388, 4.922, 9.537], [2.883, 9.688, 14.527], [6.283, 3.754, 12.911], [2.297, 1.261, 12.433], [2.934, 2.285, 11.392], [0.465, 4.179, 5.674], [3.65, 2.209, 5.397], [4.921, 6.673, 10.394], [7.025, 9.968, 21.576], [1.777, 2.957, 21.594], [7.06, 8.156, 17.439], [1.777, 9.961, 21.581], [4.22, 6.454, 21.642], [1.999, 8.158, 17.548], [5.649, 2.957, 20.102], [9.464, 2.96, 21.64], [7.024, 2.964, 21.57], [0.404, 9.962, 20.11], [9.466, 6.464, 21.633], [9.534, 2.991, 11.68], [5.786, 10.153, 14.249], [8.853, 1.244, 16.032], [3.223, 6.604, 18.016], [4.77, 3.071, 16.335], [7.463, 4.749, 17.521], [1.777, 6.464, 21.592], [4.22, 2.952, 21.637], [0.406, 2.963, 20.119], [2.192, 4.727, 17.514], [8.07, 7.675, 15.471], [9.79, 4.711, 19.824], [4.651, 10.211, 15.805], [1.813, 8.209, 19.63], [0.676, 10.022, 18.02], [0.719, 6.34, 17.954], [3.432, 1.556, 15.568], [7.061, 8.211, 19.625], [1.862, 0.923, 14.292], [9.788, 8.213, 19.818], [8.416, 6.648, 17.88], [1.816, 4.714, 19.637], [8.319, 8.212, 21.207], [3.069, 1.204, 21.215], [7.386, 1.179, 17.475], [8.38, 9.74, 17.45], [7.063, 4.719, 19.621], [2.202, 1.243, 17.645], [4.22, 9.954, 21.64], [5.912, 6.354, 17.802], [9.466, 9.962, 21.633], [8.316, 1.212, 21.204], [7.06, 1.212, 19.618], [0.326, 9.926, 14.41], [0.302, 8.183, 16.258], [9.788, 1.215, 19.82], [4.533, 1.205, 19.818], [3.135, 9.904, 17.345], [5.949, 3.16, 17.961], [4.538, 4.708, 19.827], [3.069, 8.204, 21.216], [8.465, 2.991, 17.675], [1.367, 8.193, 14.336], [8.316, 4.711, 21.207], [10.022, 10.158, 16.335], [5.65, 9.958, 20.107], [0.704, 2.931, 18.007], [5.9, 9.919, 17.87], [8.368, 8.191, 13.045], [1.813, 1.216, 19.63], [4.537, 8.205, 19.824], [6.511, 4.235, 15.555], [7.026, 6.463, 21.586], [5.906, 1.355, 16.163], [0.407, 6.462, 20.115], [5.655, 6.458, 20.112], [3.072, 4.705, 21.22], [10.076, 3.084, 16.19], [0.903, 1.223, 16.162], [3.175, 8.323, 11.55], [1.145, 4.333, 15.942], [5.482, 7.827, 12.565], [0.272, 2.341, 14.07], [6.46, 8.435, 14.035], [3.314, 2.932, 17.77], [4.382, 6.634, 16.549], [9.863, 6.532, 16.692], [2.658, 7.387, 15.688], [-0.178, 6.753, 14.268], [3.915, 4.887, 16.162], [9.319, 9.564, 11.936]]}, "run_times": ["melt and quench of 2 cells with the learned potential PET-MAD, 64 runs (154 atoms): 1,962 to 5,348 s each on 4 vCPUs (AMD EPYC, Intel Xeon).", "r²SCAN relaxation, 128 runs (154 atoms): 89 to 797 s each on 16 vCPUs (AMD EPYC, Intel Xeon).", "HSE06 single point, 4 runs (154 atoms): 390 to 873 s each on 16 vCPUs (AMD EPYC, Intel Xeon)."]}